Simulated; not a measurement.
{"formula": "C7H15B10CoS2", "space_group": "P-1", "property": "relaxed structure and formation energy", "method": {"name": "r²SCAN+rVV10", "program": "dft", "known_error": "On molecular and organic crystals with hydrogen in our tests, none with a Hubbard U, it put 14 formation energies 0.1 eV per atom below their measured enthalpies, and made volumes 5% too small, on average. Its competing phases and elements may have used any of our builds. Put on one zero, their energies agreed within 0.13 meV per atom in nine of ten, but about one magnetic run in fifty ended in another state."}, "notes": ["The hull is built from a list of measured and predicted phases of these elements, in the same method. Most of those were relaxed by a learned potential and then loosely by DFT, which in a few left the potential's cell as it was.", "In our tests the cohesive energies of 22 transition metals missed by 0.4 eV per atom on average, and a compound carries its elements' errors in proportion.", "The formation energy leaves out zero-point energy, which matters with so much hydrogen.", "The cohesive energy is relative to free atoms, and not to free molecules.", "An organic compound can lie far above the hull and still keep, since its bonds change only over high barriers.", "The groups are judged by their atoms' distances, and leave out bonds to metals.", "A label such as Co1 counts that element's sites, in the structure's order.", "Our list of phases has no other structure of this formula, so none was compared.", "Without a U, the gap in r²SCAN+rVV10 of a compound with moments on an open d shell can be several times too narrow.", "r²SCAN+rVV10 can choose the wrong magnetic order, or give one to a crystal that really has none."], "caution": "Some of these results are doubtful; see the notes after them.", "values": {"formation_energy_eV_per_atom": -0.059, "energy_above_hull_meV_per_atom": 202, "cohesive_energy_eV_per_atom": 4.72, "band_gap_eV": 1.59, "gap_is_direct": false, "least_direct_gap_eV": 1.61, "density_g_per_cm3": 1.56, "volume_Å3_per_atom": 10.05, "magnetic_order": "ferromagnetic", "kind_of_order_is_decided_in_this_method": false, "net_moment_μB_per_formula_unit": 1.0, "covalent_groups_of_non_metals_per_formula_unit": {"C2H10B10S2": 1, "C5H5": 1}, "dimensions_of_bonding": 0, "is_polar": false, "nearest_neighbours_Å": {"C–H": 1.08, "B–H": 1.18, "C–C": 1.43, "C–S": 1.78, "Co–C": 2.02, "Co–S": 2.16}, "neighbours": {"Co1": "10 C (6 at 2.02 and 4 at 2.03 Å)", "Co2": "4 S (2 at 2.16 and 2 at 2.17 Å) [CoS₄ square, angles 85 to 95°]", "B1, B3, B5 and B8": "1 H at 1.18 to 1.19 Å and 5 B at 1.75 to 1.78 Å", "B2, B6, B7 and B9": "1 H at 1.18 to 1.19 Å, 1 C at 1.70 to 1.71 Å and 4 B at 1.76 to 1.78 Å", "B4 and B10": "1 H at 1.18 Å, 2 C at 1.73 Å and 3 B at 1.75 to 1.77 Å", "C1, C2, C3, C4 and C5": "1 H at 1.08 Å, 2 C at 1.43 Å (C–C–C 108°) and 1 Co at 2.02 to 2.03 Å", "C6 and C7": "1 C at 1.63 Å, 4 B at 1.70 to 1.73 Å and 1 S at 1.78 to 1.79 Å", "H1, H2, H3, H5, H7, H8, H11, H13, H14 and H15": "1 B at 1.18 to 1.19 Å", "H4, H6, H9, H10 and H12": "1 C at 1.08 Å", "S1 and S2": "1 C at 1.78 to 1.79 Å and 1 Co at 2.16 to 2.17 Å (C–S–Co 106 to 107°)"}, "lowest_mixture_of_other_formulas": [{"formula": "CH4", "space_group": "I-43m", "share_of_atoms": 0.536, "formation_energy_eV_per_atom": -0.258, "structure_is_from": "the Materials Project"}, {"formula": "B6S", "space_group": "Pmna", "share_of_atoms": 0.28, "formation_energy_eV_per_atom": -0.316, "structure_is_from": "our own calculations"}, {"formula": "C", "share_of_atoms": 0.093}, {"formula": "CoB", "space_group": "Pnma", "share_of_atoms": 0.057, "formation_energy_eV_per_atom": -0.302, "structure_is_from": "the Materials Project"}, {"formula": "BS", "space_group": "C2/m", "share_of_atoms": 0.034, "formation_energy_eV_per_atom": -0.489, "structure_is_from": "our own calculations"}], "energy_above_that_mixture_meV_per_atom": 202}, "structure": {"cell": {"a": 7.034, "b": 10.259, "c": 11.117, "alpha": 62.36, "beta": 82.03, "gamma": 84.54}, "sites": [["Co", "1a", 0, 0, 0], ["Co", "1h", 0.5, 0.5, 0.5], ["B", "2i", -0.0004, 0.2472, 0.3448], ["B", "2i", 0.0557, 0.4365, 0.2547], ["B", "2i", 0.0959, 0.3244, 0.1704], ["B", "2i", 0.1102, 0.3288, 0.424], ["B", "2i", 0.1798, 0.1472, 0.2896], ["B", "2i", 0.19, 0.1519, 0.4455], ["B", "2i", 0.2687, 0.4532, 0.1428], ["B", "2i", 0.3447, 0.2747, 0.1634], ["B", "2i", 0.4034, 0.1682, 0.3334], ["B", "2i", 0.4591, 0.3561, 0.241], ["C", "2i", 0.1569, 0.1202, 0.8198], ["C", "2i", 0.1835, 0.9668, 0.8585], ["C", "2i", 0.2138, 0.145, 0.9255], ["C", "2i", 0.256, 0.8969, 0.9883], ["C", "2i", 0.275, 0.0069, 0.0298], ["C", "2i", 0.2764, 0.4443, 0.2994], ["C", "2i", 0.3523, 0.2821, 0.4078], ["H", "2i", 0.0022, 0.343, 0.0822], ["H", "2i", 0.0523, 0.4609, 0.7671], ["H", "2i", 0.0532, 0.3582, 0.5137], ["H", "2i", 0.0957, 0.2019, 0.7296], ["H", "2i", 0.1608, 0.7903, 0.6161], ["H", "2i", 0.1466, 0.9119, 0.8028], ["H", "2i", 0.147, 0.0355, 0.29], ["H", "2i", 0.177, 0.0536, 0.5574], ["H", "2i", 0.2042, 0.2488, 0.9291], ["H", "2i", 0.2835, 0.7804, 0.0482], ["H", "2i", 0.3034, 0.5661, 0.0448], ["H", "2i", 0.3193, 0.9879, 0.126], ["H", "2i", 0.4298, 0.2578, 0.0716], ["H", "2i", 0.3854, 0.5984, 0.7806], ["H", "2i", 0.4684, 0.9195, 0.6293], ["S", "2i", 0.3447, 0.5949, 0.3211], ["S", "2i", 0.4901, 0.2762, 0.5334]], "relaxed_in": "r²SCAN+rVV10", "before_relaxation": {"source": "a measured one from the Crystallography Open Database", "space_group": "P-1", "cell": {"a": 7.153, "b": 10.58, "c": 11.339, "alpha": 62.24, "beta": 82.8, "gamma": 84.98}, "sites": [["Co", "1a", 0, 0, 0], ["Co", "1h", 0.5, 0.5, 0.5], ["B", "2i", 0.0113, 0.2466, 0.3443], ["B", "2i", 0.0578, 0.4331, 0.2608], ["B", "2i", 0.0998, 0.3298, 0.173], ["B", "2i", 0.113, 0.3244, 0.4275], ["B", "2i", 0.1876, 0.1561, 0.2884], ["B", "2i", 0.1987, 0.1568, 0.4443], ["B", "2i", 0.2632, 0.456, 0.1481], ["B", "2i", 0.3446, 0.286, 0.1668], ["B", "2i", 0.408, 0.1816, 0.3327], ["B", "2i", 0.456, 0.3632, 0.2451], ["C", "2i", 0.1582, 0.1163, 0.8304], ["C", "2i", 0.1853, 0.9718, 0.864], ["C", "2i", 0.216, 0.137, 0.9295], ["C", "2i", 0.2523, 0.9041, 0.99], ["C", "2i", 0.2702, 0.0076, 0.0286], ["C", "2i", 0.2736, 0.4427, 0.3069], ["C", "2i", 0.3541, 0.2869, 0.4083], ["H", "2i", 0.0243, 0.3409, 0.1043], ["H", "2i", 0.0429, 0.4966, 0.7537], ["H", "2i", 0.0511, 0.3359, 0.5022], ["H", "2i", 0.1115, 0.1908, 0.7474], ["H", "2i", 0.114, 0.7889, 0.6273], ["H", "2i", 0.1609, 0.9263, 0.8096], ["H", "2i", 0.1634, 0.0705, 0.2843], ["H", "2i", 0.1841, 0.073, 0.5294], ["H", "2i", 0.2144, 0.2287, 0.9313], ["H", "2i", 0.2844, 0.802, 0.0405], ["H", "2i", 0.2873, 0.5427, 0.0668], ["H", "2i", 0.3156, 0.9915, 0.1127], ["H", "2i", 0.4086, 0.2736, 0.0931], ["H", "2i", 0.4183, 0.6018, 0.7801], ["H", "2i", 0.4937, 0.8914, 0.6414], ["S", "2i", 0.334, 0.5917, 0.3284], ["S", "2i", 0.4919, 0.2812, 0.5325]]}}, "measured": ["Measured at 291 K: a = 7.153 Å, b = 10.580 Å, c = 11.339 Å, α = 62.24°, β = 82.80° and γ = 84.98° (Inorganic Chemistry, 2008; COD 4306351). The relaxed volume is 6.6% smaller. In the measured cell, the relaxed fractional coordinates put every atom but H within 0.15 Å of its measured place, and every H within 0.38 Å. A measured place of H is often rough, above all where it was found with X-rays, which hardly see H and put it too near the atom that it is bonded to."], "notes_on_the_results": {"notes": ["DFT reaches this structure both by itself and after a learned potential has taken the relaxation's first steps. No distortion of lower symmetry was looked for, except any that an order of spins or orbitals brings, so the crystal may be unstable against one.", "Its volume ends 7% smaller than in the measured structure from which it began. The calculation leaves out thermal and zero-point expansion.", "The strongest bonds, judged by their lengths, form separate CoB₂₀C₄H₂₀S₄ and CoC₁₀H₁₀ groups, and the shortest contact between those is H–H at 2.21 Å. Between atoms other than H it is C–C at 3.15 Å.", "The formation energy is relative to ferromagnetic fcc Co (lower in r²SCAN+rVV10 than its usual form), α-rhombohedral B, graphite, H₂ molecules and orthorhombic S₈.", "The magnetic order is undecided, since the lowest states are too close to rank with confidence. The spins lie 7.0 Å or more apart and hardly couple, so they would be paramagnetic at all but the lowest temperatures.", "The band gap runs from the top of the valence bands at the zone-boundary point k = (0, 0.5, 0) in the majority spin to the bottom of the conduction bands at the zone-boundary point k = (0.5, 0.5, 0) in the other. The least direct gap within one spin lies at the zone-boundary point k = (0.5, 0.5, 0). Here k is in the reciprocal axes of the conventional cell."]}, "run_times": {"relaxation_and_ground_state": ["The learned potential PET-OMat, first guess at the structure, which DFT may not use (70 atoms): 27 s on 4 vCPUs (Intel Xeon).", "r²SCAN+rVV10 single point, 27 runs: from 10 s (70 atoms, 12 k-points, light settings) to 82 s (70 atoms, 96 k-points, spin-polarised) on 16 vCPUs, summing to 11 min.", "r²SCAN+rVV10 relaxation, 9 runs: from 19 s (70 atoms, 12 k-points, spin-polarised, 2 steps) to 2.7 min (140 atoms, 48 k-points, spin-polarised, 2 steps) on 16 vCPUs, summing to 9.6 min.", "r²SCAN+rVV10 single point with band energies, 2 runs (70 atoms, 96 k-points, spin-polarised): 79 s (bands at 60 k-points) and 1.9 min (bands at 68 k-points) on 16 vCPUs (AMD EPYC).", "Together these used 6.3 vCPU-hours."]}}